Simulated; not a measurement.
{"formula": "GaCrAsO6", "space_group": "P4_2nm", "property": "electric field gradients and quadrupole couplings", "method": {"name": "r²SCAN+U (U = 1 eV on Cr)", "program": "dft", "known_error": "In our tests on 74 crystals, none a known magnet or with a U, 83 quadrupole couplings lay typically 10% from the measured ones, but small ones can be far off, and in four salts with nearly degenerate d orbitals Fe's Mössbauer splittings were mostly 1.6 to 3 times too large."}, "notes": ["The gradients are for atoms at rest. Vzz is the tensor's principal value of largest size. A coupling is the size of eQVzz/h, for the isotope's tabulated quadrupole moment Q (Stone, IAEA, INDC(NDS)-0833, 2021). A site's number counts its element's sites in the structure's order.", "The gradients are those of the magnetic state, whose order, uneven filling of the orbitals or slight distortion can give a site a gradient or an asymmetry that the structure's symmetry forbids. Where it makes a site's atoms differ, the largest is given. An NQR line leaves out the hyperfine field of that order, which would split it.", "The remaining notes are on the crystal's structure and ground state.", "r²SCAN+U can choose the wrong magnetic order, or give one to a crystal that really has none."], "caution": "Some of these results are doubtful; see the notes after them.", "structure": {"cell": {"a": 4.417, "c": 8.721}, "sites": [["Ga", "2a", 0, 0, 0], ["Cr", "2a", 0, 0, 0.3307], ["As", "2a", 0, 0, 0.6647], ["O", "4c", 0.1882, 0.1882, 0.5043], ["O", "4c", 0.1957, 0.1957, 0.8239], ["O", "4c", 0.206, 0.206, 0.1684]], "relaxed_in": "r²SCAN+U (U = 1 eV on Cr)", "starting_structure": "a calculated one from the Alexandria database"}, "values": {"sites": {"Ga": {"Vzz_1e21_V_per_m2": 1.8, "asymmetry": 0.38, "isotope": "69Ga", "quadrupole_coupling_size_MHz": 7.44, "highest_NQR_line_MHz": 3.81}, "Cr": {"Vzz_1e21_V_per_m2": -9.75, "asymmetry": 0.18, "isotope": "53Cr", "quadrupole_coupling_size_MHz": 35.3, "highest_NQR_line_MHz": 17.8}, "As": {"Vzz_1e21_V_per_m2": -1.39, "asymmetry": 0.18, "Vzz_axis": "along c", "isotope": "75As", "quadrupole_coupling_size_MHz": 10.5, "highest_NQR_line_MHz": 5.26}, "O1": {"Vzz_1e21_V_per_m2": -10.5, "asymmetry": 0.81, "isotope": "17O", "quadrupole_coupling_size_MHz": 6.52, "highest_NQR_line_MHz": 1.78}, "O2": {"Vzz_1e21_V_per_m2": 9.42, "asymmetry": 0.95, "isotope": "17O", "quadrupole_coupling_size_MHz": 5.83, "highest_NQR_line_MHz": 1.56}, "O3": {"Vzz_1e21_V_per_m2": 10.9, "asymmetry": 0.91, "isotope": "17O", "quadrupole_coupling_size_MHz": 6.75, "highest_NQR_line_MHz": 1.81}}}, "ground_state": {"method": "r²SCAN+U", "program": "dft", "energy_above_hull_meV_per_atom": 36, "magnetic_order": "ferromagnetic"}, "notes_on_the_results": {"notes": ["By Löwdin's projections, As's p orbital along the axis of Vzz holds 0.65 electrons, and the two across it 0.66 each on average. These counts move charge from anions to cations, so they compare only between sites with like neighbours, and to about 0.03 electron. In our tests an imbalance of under 0.2 electron followed the gradient poorly.", "Where the asymmetry is near 1, Vzz's sign and axis say little.", "The remaining notes are on the crystal's structure and ground state.", "The electrons with a U may settle in several states, and this is the lowest that a search found in this cell.", "In our tests on oxides of tetravalent or pentavalent Cr, so narrow a gap in r²SCAN with a U was typically a quarter of HSE06's. So it may be several times too narrow, though the only one that we could set against measurement was too wide."]}, "run_times": {"this_property": ["r²SCAN+U single point with electric field gradients (18 atoms, 288 k-points, spin-polarised): 24 s on 16 vCPUs (AMD EPYC).", "r²SCAN+U single point (18 atoms, 288 k-points, spin-polarised): 25 s on 16 vCPUs (AMD EPYC).", "Together these used 13 vCPU-minutes."]}}